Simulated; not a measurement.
{"series": "Core levels after a step on α-cristobalite SiO₂(101) with 4.9 single silanols per nm²: a precursor of Zr binds at O–H and loses NMe₂ as HNMe₂", "what_changes": "the rest of the precursor", "about": "These values are gathered from the members' own records, and the series may have further members that aren't given here. A pair of members is compared in the methods that have both. The methods disagree on it if two put it in opposite orders, each by more than any stated margin, and it's otherwise too close to tell if one is within that margin. Signs are counted likewise. A percentage is null where the mean size is within the margin. Agreement between methods doesn't show that they're right.", "quantities": [{"quantity": "Zr 3d5/2 binding energy from the clean face's vacuum level, in eV", "methods_and_checks": ["Plane-wave PAW DFT in VASP 6.6.1, as the difference of total energies with and without a core hole, corrected on a surface for the hole's periodic images. Each functional takes the same structure, which r²SCAN+rVV10 in our DFT code relaxed, mostly from a learned potential's proposal. Each element's binding energies are tied to one measured line, so the functionals' agreement on their size shows little, and it's their changes between members that test them. The runs have a frozen core, and on our test molecules r²SCAN's 2p shifts of Al, Si, P and S were on average 6 to 7% larger than all-electron PySCF's, by up to 0.6 eV, and some metals' were off by as large a share or more. A small shift whose initial- and final-state parts nearly cancel can be off by a larger one. A member with unlike atoms of an element gives the sort that its note names. Unless the quantity names an element, that atom can be of another element from one member to the next, as the one that binds comes first. Outside metals each face has its own zero, its vacuum level, so a change of binding energy between faces includes that of their potentials, and spectra wouldn't show it as it stands. Members can differ in their site and coverage, and their own records have the known errors."], "members": [{"member": "Zr(NMe₂)₄", "note": "3d5/2 of Zr in C6H18N3Zr, bonded to 3 N, and to 2 O of the surface; its sort is unchecked against measurements", "r²SCAN": 186.16, "HSE06": 186.18, "PBEsol": 185.85}, {"member": "ZrCp(NMe₂)₃", "note": "3d5/2 of Zr in C9H17N2Zr, bonded to 2 N and 5 C, and to O of the surface; its sort is unchecked against measurements", "r²SCAN": 186.42, "HSE06": 186.36, "PBEsol": 186.12}], "agreement": {"margin": 0.1, "all methods": {"on_each_member's_sign": {"agree": 2, "disagree": 0}, "on_each_pair's_order": {"agree": 1, "disagree": 0}}, "HSE06 against r²SCAN": {"on_each_member's_sign": {"agree": 2, "disagree": 0}, "on_each_pair's_order": {"agree": 1, "disagree": 0}, "mean_difference": -0.02, "mean_absolute_difference_as_percent_of_the_mean_size": 0.0, "mean_absolute_difference_in_changes_between_members_as_percent_of_their_mean_size": 30.8}, "PBEsol against r²SCAN": {"on_each_member's_sign": {"agree": 2, "disagree": 0}, "on_each_pair's_order": {"agree": 1, "disagree": 0}, "mean_difference": -0.305, "mean_absolute_difference_as_percent_of_the_mean_size": 0.2, "mean_absolute_difference_in_changes_between_members_as_percent_of_their_mean_size": 3.8}}}, {"quantity": "N 1s binding energy from the clean face's vacuum level, in eV", "methods_and_checks": ["Plane-wave PAW DFT in VASP 6.6.1, as the difference of total energies with and without a core hole, corrected on a surface for the hole's periodic images. Each functional takes the same structure, which r²SCAN+rVV10 in our DFT code relaxed, mostly from a learned potential's proposal. Each element's binding energies are tied to one measured line, so the functionals' agreement on their size shows little, and it's their changes between members that test them. The runs have a frozen core, and on our test molecules r²SCAN's 2p shifts of Al, Si, P and S were on average 6 to 7% larger than all-electron PySCF's, by up to 0.6 eV, and some metals' were off by as large a share or more. A small shift whose initial- and final-state parts nearly cancel can be off by a larger one. A member with unlike atoms of an element gives the sort that its note names. Unless the quantity names an element, that atom can be of another element from one member to the next, as the one that binds comes first. Outside metals each face has its own zero, its vacuum level, so a change of binding energy between faces includes that of their potentials, and spectra wouldn't show it as it stands. Members can differ in their site and coverage, and their own records have the known errors."], "members": [{"member": "Zr(NMe₂)₄", "note": "1s of N in C6H18N3Zr, bonded to 2 C and Zr; its sort is unchecked against measurements", "r²SCAN": 403.13, "HSE06": 403.16, "PBEsol": 403.31}, {"member": "ZrCp(NMe₂)₃", "note": "1s of N in C9H17N2Zr, bonded to 2 C and Zr; its sort is unchecked against measurements", "r²SCAN": 403.48, "HSE06": 403.51, "PBEsol": 403.64}], "agreement": {"margin": 0.1, "all methods": {"on_each_member's_sign": {"agree": 2, "disagree": 0}, "on_each_pair's_order": {"agree": 1, "disagree": 0}}, "HSE06 against r²SCAN": {"on_each_member's_sign": {"agree": 2, "disagree": 0}, "on_each_pair's_order": {"agree": 1, "disagree": 0}, "mean_difference": 0.03, "mean_absolute_difference_as_percent_of_the_mean_size": 0.0, "mean_absolute_difference_in_changes_between_members_as_percent_of_their_mean_size": 0.0}, "PBEsol against r²SCAN": {"on_each_member's_sign": {"agree": 2, "disagree": 0}, "on_each_pair's_order": {"agree": 1, "disagree": 0}, "mean_difference": 0.17, "mean_absolute_difference_as_percent_of_the_mean_size": 0.0, "mean_absolute_difference_in_changes_between_members_as_percent_of_their_mean_size": 5.7}}}, {"quantity": "C 1s binding energy from the clean face's vacuum level, in eV", "methods_and_checks": ["Plane-wave PAW DFT in VASP 6.6.1, as the difference of total energies with and without a core hole, corrected on a surface for the hole's periodic images. Each functional takes the same structure, which r²SCAN+rVV10 in our DFT code relaxed, mostly from a learned potential's proposal. Each element's binding energies are tied to one measured line, so the functionals' agreement on their size shows little, and it's their changes between members that test them. The runs have a frozen core, and on our test molecules r²SCAN's 2p shifts of Al, Si, P and S were on average 6 to 7% larger than all-electron PySCF's, by up to 0.6 eV, and some metals' were off by as large a share or more. A small shift whose initial- and final-state parts nearly cancel can be off by a larger one. A member with unlike atoms of an element gives the sort that its note names. Unless the quantity names an element, that atom can be of another element from one member to the next, as the one that binds comes first. Outside metals each face has its own zero, its vacuum level, so a change of binding energy between faces includes that of their potentials, and spectra wouldn't show it as it stands. Members can differ in their site and coverage, and their own records have the known errors."], "members": [{"member": "Zr(NMe₂)₄", "note": "1s of C in C6H18N3Zr, bonded to 3 H and N; its sort is unchecked against measurements", "r²SCAN": 290.67, "HSE06": 290.7, "PBEsol": 290.62}, {"member": "ZrCp(NMe₂)₃", "note": "1s of C in C9H17N2Zr, bonded to 3 H and N; its sort is unchecked against measurements", "r²SCAN": 291.19, "HSE06": 291.2, "PBEsol": 291.15}], "agreement": {"margin": 0.1, "all methods": {"on_each_member's_sign": {"agree": 2, "disagree": 0}, "on_each_pair's_order": {"agree": 1, "disagree": 0}}, "HSE06 against r²SCAN": {"on_each_member's_sign": {"agree": 2, "disagree": 0}, "on_each_pair's_order": {"agree": 1, "disagree": 0}, "mean_difference": 0.02, "mean_absolute_difference_as_percent_of_the_mean_size": 0.0, "mean_absolute_difference_in_changes_between_members_as_percent_of_their_mean_size": 3.8}, "PBEsol against r²SCAN": {"on_each_member's_sign": {"agree": 2, "disagree": 0}, "on_each_pair's_order": {"agree": 1, "disagree": 0}, "mean_difference": -0.045, "mean_absolute_difference_as_percent_of_the_mean_size": 0.0, "mean_absolute_difference_in_changes_between_members_as_percent_of_their_mean_size": 1.9}}}, {"quantity": "shift from the substrate's own line, of a surface atom that the species has changed, in eV", "methods_and_checks": ["Plane-wave PAW DFT in VASP 6.6.1, as the difference of total energies with and without a core hole, corrected on a surface for the hole's periodic images. Each functional takes the same structure, which r²SCAN+rVV10 in our DFT code relaxed, mostly from a learned potential's proposal. Each element's binding energies are tied to one measured line, so the functionals' agreement on their size shows little, and it's their changes between members that test them. The runs have a frozen core, and on our test molecules r²SCAN's 2p shifts of Al, Si, P and S were on average 6 to 7% larger than all-electron PySCF's, by up to 0.6 eV, and some metals' were off by as large a share or more. A small shift whose initial- and final-state parts nearly cancel can be off by a larger one. A member with unlike atoms of an element gives the sort that its note names. Unless the quantity names an element, that atom can be of another element from one member to the next, as the one that binds comes first. Outside metals each face has its own zero, its vacuum level, so a change of binding energy between faces includes that of their potentials, and spectra wouldn't show it as it stands. Members can differ in their site and coverage, and their own records have the known errors."], "members": [{"member": "Zr(NMe₂)₄", "note": "1s of surface O bonded to Si, and to Zr of the species; its sort is unchecked against measurements", "r²SCAN": -1.74, "HSE06": -1.73, "PBEsol": -1.67}, {"member": "ZrCp(NMe₂)₃", "note": "1s of surface O bonded to Si, and to Zr of the species; its sort is unchecked against measurements", "r²SCAN": -1.58, "HSE06": -1.6, "PBEsol": -1.52}], "agreement": {"margin": 0.1, "all methods": {"on_each_member's_sign": {"agree": 2, "disagree": 0}, "on_each_pair's_order": {"agree": 1, "disagree": 0}}, "HSE06 against r²SCAN": {"on_each_member's_sign": {"agree": 2, "disagree": 0}, "on_each_pair's_order": {"agree": 1, "disagree": 0}, "mean_difference": -0.005, "mean_absolute_difference_as_percent_of_the_mean_size": 0.9, "mean_absolute_difference_in_changes_between_members_as_percent_of_their_mean_size": 18.8}, "PBEsol against r²SCAN": {"on_each_member's_sign": {"agree": 2, "disagree": 0}, "on_each_pair's_order": {"agree": 1, "disagree": 0}, "mean_difference": 0.065, "mean_absolute_difference_as_percent_of_the_mean_size": 3.9, "mean_absolute_difference_in_changes_between_members_as_percent_of_their_mean_size": 6.3}}}]}